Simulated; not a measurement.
{"formula": "NdCuAl3", "space_group": "I4mm", "property": "phonon-limited electrical resistivity", "method": {"name": "Harmonic phonons and their coupling to the electrons by linear response in r²SCAN, without spin–orbit coupling, and then the Boltzmann equation, whose result our own script scales to the converged plasma energy", "program": "our DFT code", "known_error": "In our tests it gave 0.35 to 1.6 times the measured resistivities of 37 compounds, and typically 0.85 times, but no crystal in those tests has 4f moments."}, "notes": ["The mesh of phonons stands for a supercell 12 Å wide. The electrons' smearing of 0.4 eV, with which the phonons were calculated, can hide a weak charge-density wave. For the sums over the Fermi surface, the phonons and their coupling were interpolated onto a much denser mesh.", "The resistivity that is given without an axis is the inverse of the conductivity's mean over directions, the mean free path is a mean too, and the plasma energy a root mean square.", "The 4f moments of Nd, which would scatter the carriers too, are left out.", "In our tests on 20 superconductors, λ in r²SCAN was typically 1.5 times the value inferred from experiment.", "The remaining notes are on the crystal's structure and ground state.", "Nd is calculated as trivalent, with its 4f electrons held in the core, so their moment and levels are left out. Its PAW file is pslibrary's, regenerated with an added f projector that was set by agreement with VASP."], "caution": "Some of these results are doubtful; see the notes after them.", "structure": {"cell": {"a": 4.222, "c": 10.583}, "sites": [["Nd", "2a", 0, 0, 0], ["Cu", "2a", 0, 0, 0.3672], ["Al", "2a", 0, 0, 0.5921], ["Al", "4b", 0, 0.5, 0.2508]], "relaxed_in": "r²SCAN", "starting_structure": "a calculated one from the Materials Project"}, "values": {"resistivity_300K_microohm_cm": 12, "resistivity_by_axis_300K_microohm_cm": {"a": 10, "c": 17}, "resistivity_rise_300K_percent_per_K": 0.38, "resistivity_77K_microohm_cm": 1.7, "resistivity_of_8nm_wire_along_best_of_three_axes_300K_microohm_cm": 38, "current_weighted_mean_free_path_300K_nm": 18, "drude_lifetime_300K_fs": 20, "electronic_thermal_conductivity_by_wiedemann_franz_300K_W_per_m_K": 62, "plasma_energy_eV": 4.6, "plasma_energy_by_axis_eV": {"a": 4.9, "c": 4.0}, "root_mean_square_fermi_speed_1e6_m_per_s": 0.8, "states_of_both_spins_at_fermi_level_per_eV_per_atom": 0.24, "electron_phonon_coupling_lambda": 0.21, "transport_electron_phonon_coupling": 0.22, "phonon_energy_below_which_half_of_the_transport_coupling_lies_meV": 16, "phonon_energy_below_which_half_of_the_resistivity_at_77K_lies_meV": 13}, "ground_state": {"method": "r²SCAN", "program": "our DFT code", "energy_above_hull_meV_per_atom": 0, "magnetic_order_without_4f_moments": "none"}, "notes_on_the_results": {"notes": ["In μΩ cm, the resistivity is 1207 times the transport coupling, λ_tr, over the square of the plasma energy in eV, times 0.94 for how fully 300 K excites the phonons, and times 1.00 for the rest: the current favours the states that scatter least, and the bands change within kT of the Fermi level. The rise with temperature and the value at 77 K are by Ziman's formula, which at 77 K lay 10 to 80% above the full Boltzmann equation in our tests.", "The wire is a square one along a, the best of three directions at right angles, whose walls scatter every electron diffusely. Wires in other directions may differ: in our two tests on cubic metals, they gave up to 7% more in NiAl, and about twice as much in ReO₃.", "The mean free path isn't scaled to the converged plasma energy, and its convergence with the mesh for the Fermi surface wasn't checked. With an eighth of the points on the mesh for the Fermi surface, the resistivity comes out within 1%, and the wire's differs by under 1%. The full mesh's density of states is within 3% of the converged one. The phonons' own mesh wasn't refined. At q = (0.5, 0, 0.5) in the reciprocal axes of the cell that is given, where a distortion would double the primitive cell, the phonons are merely interpolated, so an instability there could be missed."]}, "run_times": {"this_property": ["Our DFT code, r²SCAN single point, 2 runs (5 atoms): 6 s (128 k-points) and 9 s (972 k-points) on 4 vCPUs (AMD EPYC).", "Our DFT code, r²SCAN relaxation (5 atoms, 400 k-points, 4 steps): 10 s on 4 vCPUs (AMD EPYC).", "Our DFT code, r²SCAN DFPT electron–phonon coupling with its ground state, Boltzmann resistivity and Eliashberg equations (5 atoms, 432 k-points, 16-point q-mesh, 8,192-point fine k- and q-mesh): 34 min on 16 vCPUs (AMD EPYC).", "Together these used 9.2 vCPU-hours."]}}